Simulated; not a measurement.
{"formula": "SbSe2", "space_group": "Cm", "property": "band gap", "method": {"name": "HSE06, without phonons or spin–orbit coupling, but for the values that name the coupling", "program": "dft", "known_error": "In our tests on 27 semiconductors to which it gave under 1 eV, HSE06 missed the measured gap by 0.2 eV on average."}, "notes": ["The change that spin–orbit coupling makes to the gap is from HSE06 made self-consistent with it.", "Coordinates of k are in the reciprocal axes of the conventional cell."], "structure": {"cell": {"a": 10.598, "b": 4.176, "c": 7.743, "beta": 102.33}, "sites": [["Sb", "2a", 0, 0, 0], ["Sb", "2a", 0.2221, 0, 0.6346], ["Se", "2a", 0.2415, 0, 0.9942], ["Se", "2a", 0.474, 0, 0.729], ["Se", "2a", 0.5344, 0, 0.2668], ["Se", "2a", 0.7574, 0, 0.3988]], "relaxed_in": "r²SCAN+rVV10", "starting_structure": "a calculated one from the Alexandria database"}, "values": {"band_gap_eV": 0.89, "gap_type": "direct", "valence_top_at": "zone-boundary point k = (1, 0, −0.5)", "conduction_bottom_at": "zone-boundary point k = (1, 0, −0.5)", "least_direct_gap_eV": 0.89, "band_gap_with_spin_orbit_eV": 0.86, "least_direct_gap_with_spin_orbit_eV": 0.86}, "ground_state": {"method": "r²SCAN+rVV10", "program": "dft", "energy_above_hull_meV_per_atom": 87, "band_gap_eV": 0.6, "band_gap_with_spin_orbit_eV": 0.58, "magnetic_order": "none"}, "notes_on_the_results": {"notes": ["The remaining notes are on the crystal's structure and ground state.", "The crystal lies 87 meV per atom above another structure of this formula, one built by analogy with a form of BiSe₂, in space group C2/m, whose strongest bonds, judged by their lengths, form layers."]}, "run_times": {"this_property": ["HSE06 single point with band energies, 2 runs (6 atoms): 13 s (30 k-points, bands at 1 k-point) and 27 s (108 k-points, bands at 7 k-points) on 16 vCPUs (AMD EPYC).", "HSE06+SOC single point with band energies (6 atoms, 30 k-points, bands at 1 k-point): 56 s on 16 vCPUs (AMD EPYC).", "Together these used 26 vCPU-minutes."]}}